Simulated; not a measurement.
{"formula": "KV2O4(IO3)3", "space_group": "Ima2", "property": "relaxed structure and ground state", "method": {"name": "BEEF-vdW", "program": "VASP 6.6.1", "in_general": "The crystal is relaxed with density functional theory in VASP, a plane-wave PAW code, using BEEF-vdW, a nonlocal van der Waals functional that was trained on molecules, solids and surfaces, with spin. DFT starts from a learned potential's guess (PET-MAD or PET-OMat) where that lies near the starting structure, and from the starting structure too where the guess goes far. A few collinear magnetic orders are tried wherever a moment survives, and the relaxation keeps the starting symmetry unless such an order lowers it. All this is at 0 K, for perfectly ordered crystals, without zero-point energy, spin–orbit coupling or a Hubbard U. VASP gives the energies, forces and stresses, and our own optimiser moves the atoms and the cell, with the stress corrected for the finite cutoff."}, "values": {"volume_Å3_per_atom": 16.46, "density_g_per_cm3": 3.88, "formation_energy_eV_per_atom": -1.176, "band_gap_eV": 1.7, "least_direct_gap_eV": 1.71, "magnetic_order": "none"}, "structure": {"cell": {"a": 13.941, "b": 10.72, "c": 8.369}, "sites": [["K", "4b", 0.25, 0.1035, 0.0005], ["V", "8c", 0.1292, 0.0189, 0.4577], ["I", "4b", 0.25, 0.7105, 0.2068], ["I", "8c", 0.0124, 0.2415, 0.2311], ["O", "4a", 0, 0, 0.493], ["O", "4b", 0.25, 0.5173, 0.8811], ["O", "4b", 0.25, 0.6461, 0.4056], ["O", "8c", 0.0381, 0.1645, 0.9047], ["O", "8c", 0.1044, 0.1126, 0.2582], ["O", "8c", 0.0973, 0.6578, 0.7891], ["O", "8c", 0.1477, 0.6174, 0.123], ["O", "8c", 0.1522, 0.1349, 0.5747]], "relaxed_in": "BEEF-vdW", "starting_structure": "a measured one from the Crystallography Open Database", "before_relaxation": {"space_group": "Ima2", "cell": {"a": 14.136, "b": 10.201, "c": 8.064}, "sites": [["K", "4b", 0.25, 0.1102, 0], ["V", "8c", 0.1285, 0.0163, 0.4576], ["I", "4b", 0.25, 0.7178, 0.2138], ["I", "8c", 0.0088, 0.2446, 0.2306], ["O", "4a", 0, 0, 0.5167], ["O", "4b", 0.25, 0.5158, 0.8722], ["O", "4b", 0.25, 0.6489, 0.4195], ["O", "8c", 0.0384, 0.1574, 0.9034], ["O", "8c", 0.0968, 0.111, 0.2551], ["O", "8c", 0.0973, 0.6564, 0.8021], ["O", "8c", 0.1522, 0.6196, 0.1287], ["O", "8c", 0.1542, 0.1411, 0.5747]]}}, "measured": ["Measured at an unlisted temperature: a = 14.136 Å, b = 10.201 Å and c = 8.064 Å (Sun et al., Journal of the American Chemical Society, 2011; COD 4105915). The relaxed volume is 7.6% larger. In the measured cell, the relaxed fractional coordinates put every atom within 0.17 Å of its measured place."], "notes_on_the_results": {"notes": ["Relaxed KV₂O₄(IO₃)₃: space group Ima2, 38 atoms in the primitive cell, 16.46 Å³ per atom, 3.88 g/cm³", "Neighbours: K has 7 O at 2.79 to 3.18 Å [1 more O at 3.44 Å]. V has 6 O (1 at 1.62, 4 at 1.84 to 2.03 and 1 at 2.40 Å) [VO₆ octahedron, uneven bonds, angles 78 to 101°]. I1 and I2 have 3 O at 1.80 to 1.90 Å [IO₃ trigonal pyramid]. O1 has 2 V at 1.84 Å (161° apart). O2 has 2 V at 1.84 Å (132° apart). O3 has 1 I at 1.80 Å and 1 K at 2.79 Å. O4 has 1 I at 1.80 Å and 1 K at 3.13 Å. O5 has 1 I at 1.90 Å, 1 V at 1.98 Å (I–O–V 126°) and 1 K at 2.96 Å. O6 has 1 I at 1.84 Å and 1 V at 2.40 Å (I–O–V 134°). O7 has 1 I at 1.88 Å and 1 V at 2.03 Å (I–O–V 137°). O8 has 1 V at 1.62 Å and 1 K at 3.18 Å. The shortest V–V distance is 3.37 Å.", "Formation energy: −1.176 eV per atom, from bcc K (space group Im-3m), bcc V (space group Im-3m), solid I₂ (space group Cmce) and O₂ molecules.", "Magnetism: no moments survive from a start with parallel spins.", "Band gap (BEEF-vdW): 1.70 eV, indirect, from a point near k = (0.67, 0, 0) to the zone-boundary point k = (1, 0, 0). At their nearest, the two edges' k-points lie 0.15 Å⁻¹ apart. The least direct gap is 1.71 eV, at a point near k = (0.83, 0, 0). Here k is in the reciprocal axes of the conventional cell."]}, "run_times": {"this_calculation": ["The learned potential PET-OMat, first guess at the structure, which DFT may not use (38 atoms): 9 s on 4 vCPUs (Intel Xeon).", "VASP, BEEF-vdW single point, 2 runs (38 atoms): 10 min (16 k-points, spin-polarised, light settings) and 10 min (45 k-points) on 32 vCPUs (AMD EPYC).", "The learned potential PET-OMat, finite-difference Hessian to precondition DFT's relaxation (38 atoms): 14 s on 4 vCPUs (Intel Xeon).", "VASP, BEEF-vdW relaxation (38 atoms, 16 k-points, 5 steps): 19 min on 32 vCPUs (AMD EPYC).", "VASP, BEEF-vdW single point with band energies (38 atoms, 3×3×3 k-mesh, bands at 84 k-points): 38 min on 32 vCPUs (AMD EPYC).", "Together these used 42 vCPU-hours."]}}